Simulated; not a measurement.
{"formula": "BaCa(CO3)2", "space_group": "P2_1/m", "property": "infrared spectrum", "method": {"name": "r²SCAN, from the harmonic vibrations at Γ and the Born charges", "program": "dft", "known_error": "In our tests of r²SCAN on 200 measured infrared and Raman lines of 41 crystals, half of the frequencies were within 1.6% and nine in ten within 7%, soft ones worst, but no intensity was compared with a measurement."}, "notes": ["By symmetry, the optical modes are 18Ag + 12Bg, seen in Raman spectra alone; and 11Au + 16Bu, seen in infrared spectra alone.", "Only a few kinds of bond are examined in naming a mode's motion, so it may also stretch others.", "The lines are at their harmonic, transverse frequencies. Stability away from Γ wasn't calculated. Intensities are areas, averaged over directions and for a mole of the formula as it's written. A relative one has the largest as 100, and is null where symmetry forbids the line. Brackets give the direction of the field that is absorbed. Only the main shares of the kinetic energy are given.", "The remaining notes are on the crystal's structure and ground state.", "The gap in r²SCAN is typically 20 to 30% too narrow, by our tests."], "caution": "Some of these results are doubtful; see the notes after them.", "structure": {"cell": {"a": 6.541, "b": 5.249, "c": 8.093, "beta": 106.22}, "sites": [["Ba", "2e", 0.2102, 0.25, 0.3518], ["Ca", "2e", 0.3038, 0.25, 0.8767], ["C", "2e", 0.7478, 0.25, 0.399], ["C", "2e", 0.7531, 0.25, 0.8854], ["O", "2e", 0.6402, 0.25, 0.5086], ["O", "2e", 0.9374, 0.25, 0.8638], ["O", "4f", 0.1923, 0.5382, 0.6538], ["O", "4f", 0.3475, 0.5394, 0.1063]], "relaxed_in": "r²SCAN", "starting_structure": "a calculated one from the Materials Project"}, "values": {"infrared_active_lines": 27, "strongest_line_cm-1": 1466, "its_intensity_km_per_mol": 2061, "total_intensity_km_per_mol": 7174, "highest_polar_longitudinal_frequency_cm-1": 1593, "lines": [{"frequency_cm-1": 72, "symmetry": "Ag", "relative_intensity": null, "raman_active": true, "kinetic_energy": "Ba 68%, O 18%"}, {"frequency_cm-1": 73, "symmetry": "Bg", "relative_intensity": null, "raman_active": true, "kinetic_energy": "Ba 86%"}, {"frequency_cm-1": 82, "symmetry": "Au (∥ b)", "relative_intensity": 1, "raman_active": false, "kinetic_energy": "O 72%, Ba 15%"}, {"frequency_cm-1": 88, "symmetry": "Ag", "relative_intensity": null, "raman_active": true, "kinetic_energy": "Ba 76%, O 18%"}, {"frequency_cm-1": 93, "symmetry": "Bu (⊥ b)", "relative_intensity": 2, "raman_active": false, "kinetic_energy": "Ba 39%, O 38%"}, {"frequency_cm-1": 103, "symmetry": "Bg", "relative_intensity": null, "raman_active": true, "kinetic_energy": "O 84%", "motion": "shifts CO₃ groups"}, {"frequency_cm-1": 109, "symmetry": "Au (∥ b)", "relative_intensity": 4, "raman_active": false, "kinetic_energy": "O 58%, Ba 31%"}, {"frequency_cm-1": 115, "symmetry": "Bg", "relative_intensity": null, "raman_active": true, "kinetic_energy": "O 81%"}, {"frequency_cm-1": 121, "symmetry": "Bu (⊥ b)", "relative_intensity": 3, "raman_active": false, "kinetic_energy": "O 57%, Ba 26%"}, {"frequency_cm-1": 131, "symmetry": "Ag", "relative_intensity": null, "raman_active": true, "kinetic_energy": "O 45%, Ba 33%"}, {"frequency_cm-1": 133, "symmetry": "Au (∥ b)", "relative_intensity": 0, "raman_active": false, "kinetic_energy": "O 98%", "motion": "turns CO₃ groups"}, {"frequency_cm-1": 149, "symmetry": "Bu (⊥ b)", "relative_intensity": 0, "raman_active": false, "kinetic_energy": "O 59%, Ba 20%, Ca 17%"}, {"frequency_cm-1": 153, "symmetry": "Au (∥ b)", "relative_intensity": 0, "raman_active": false, "kinetic_energy": "O 80%", "motion": "turns CO₃ groups"}, {"frequency_cm-1": 155, "symmetry": "Ag", "relative_intensity": null, "raman_active": true, "kinetic_energy": "O 82%"}, {"frequency_cm-1": 165, "symmetry": "Bg", "relative_intensity": null, "raman_active": true, "kinetic_energy": "O 83%", "motion": "turns CO₃ groups"}, {"frequency_cm-1": 167, "symmetry": "Ag", "relative_intensity": null, "raman_active": true, "kinetic_energy": "O 46%, Ca 40%", "motion": "shifts CO₃ groups"}, {"frequency_cm-1": 178, "symmetry": "Bg", "relative_intensity": null, "raman_active": true, "kinetic_energy": "O 92%", "motion": "turns CO₃ groups"}, {"frequency_cm-1": 182, "symmetry": "Bu (⊥ b)", "relative_intensity": 10, "raman_active": false, "kinetic_energy": "O 64%, Ba 18%", "motion": "shifts CO₃ groups"}, {"frequency_cm-1": 193, "symmetry": "Au (∥ b)", "relative_intensity": 5, "raman_active": false, "kinetic_energy": "O 78%, Ca 19%", "motion": "turns CO₃ groups"}, {"frequency_cm-1": 199, "symmetry": "Bg", "relative_intensity": null, "raman_active": true, "kinetic_energy": "O 63%, Ca 34%", "motion": "turns CO₃ groups"}, {"frequency_cm-1": 206, "symmetry": "Ag", "relative_intensity": null, "raman_active": true, "kinetic_energy": "O 58%, Ca 24%"}, {"frequency_cm-1": 218, "symmetry": "Au (∥ b)", "relative_intensity": 0, "raman_active": false, "kinetic_energy": "O 92%", "motion": "turns CO₃ groups"}, {"frequency_cm-1": 226, "symmetry": "Ag", "relative_intensity": null, "raman_active": true, "kinetic_energy": "O 85%", "motion": "shifts CO₃ groups"}, {"frequency_cm-1": 230, "symmetry": "Bu (⊥ b)", "relative_intensity": 2, "raman_active": false, "kinetic_energy": "O 69%, C 17%", "motion": "shifts CO₃ groups"}, {"frequency_cm-1": 233, "symmetry": "Ag", "relative_intensity": null, "raman_active": true, "kinetic_energy": "Ca 46%, O 45%"}, {"frequency_cm-1": 242, "symmetry": "Bu (⊥ b)", "relative_intensity": 13, "raman_active": false, "kinetic_energy": "Ca 50%, O 42%"}, {"frequency_cm-1": 254, "symmetry": "Bu (⊥ b)", "relative_intensity": 0, "raman_active": false, "kinetic_energy": "O 93%", "motion": "turns CO₃ groups"}, {"frequency_cm-1": 265, "symmetry": "Bg", "relative_intensity": null, "raman_active": true, "kinetic_energy": "O 85%", "motion": "turns CO₃ groups"}, {"frequency_cm-1": 273, "symmetry": "Ag", "relative_intensity": null, "raman_active": true, "kinetic_energy": "O 78%"}, {"frequency_cm-1": 286, "symmetry": "Au (∥ b)", "relative_intensity": 15, "raman_active": false, "kinetic_energy": "O 54%, Ca 43%"}, {"frequency_cm-1": 290, "symmetry": "Bg", "relative_intensity": null, "raman_active": true, "kinetic_energy": "O 64%, Ca 34%"}, {"frequency_cm-1": 302, "symmetry": "Bu (⊥ b)", "relative_intensity": 13, "raman_active": false, "kinetic_energy": "Ca 59%, O 35%"}, {"frequency_cm-1": 312, "symmetry": "Ag", "relative_intensity": null, "raman_active": true, "kinetic_energy": "Ca 49%, O 44%"}, {"frequency_cm-1": 675, "symmetry": "Au (∥ b)", "relative_intensity": 0, "raman_active": false, "kinetic_energy": "O 92%", "motion": "bends CO₃ groups"}, {"frequency_cm-1": 683, "symmetry": "Bg", "relative_intensity": null, "raman_active": true, "kinetic_energy": "O 92%", "motion": "bends CO₃ groups"}, {"frequency_cm-1": 687, "symmetry": "Ag", "relative_intensity": null, "raman_active": true, "kinetic_energy": "O 91%", "motion": "bends CO₃ groups"}, {"frequency_cm-1": 692, "symmetry": "Bu (⊥ b)", "relative_intensity": 1, "raman_active": false, "kinetic_energy": "O 91%", "motion": "bends CO₃ groups"}, {"frequency_cm-1": 697, "symmetry": "Au (∥ b)", "relative_intensity": 0, "raman_active": false, "kinetic_energy": "O 91%", "motion": "bends CO₃ groups"}, {"frequency_cm-1": 697, "symmetry": "Bg", "relative_intensity": null, "raman_active": true, "kinetic_energy": "O 92%", "motion": "bends CO₃ groups"}, {"frequency_cm-1": 713, "symmetry": "Ag", "relative_intensity": null, "raman_active": true, "kinetic_energy": "O 92%", "motion": "bends CO₃ groups"}, {"frequency_cm-1": 721, "symmetry": "Bu (⊥ b)", "relative_intensity": 0, "raman_active": false, "kinetic_energy": "O 91%", "motion": "bends CO₃ groups"}, {"frequency_cm-1": 854, "symmetry": "Bu (⊥ b)", "relative_intensity": 4, "raman_active": false, "kinetic_energy": "C 79%, O 21%", "motion": "bends CO₃ groups"}, {"frequency_cm-1": 855, "symmetry": "Ag", "relative_intensity": null, "raman_active": true, "kinetic_energy": "C 79%, O 21%", "motion": "bends CO₃ groups"}, {"frequency_cm-1": 867, "symmetry": "Ag", "relative_intensity": null, "raman_active": true, "kinetic_energy": "C 78%, O 22%", "motion": "bends CO₃ groups"}, {"frequency_cm-1": 867, "symmetry": "Bu (⊥ b)", "relative_intensity": 2, "raman_active": false, "kinetic_energy": "C 79%, O 21%", "motion": "bends CO₃ groups"}, {"frequency_cm-1": 1091, "symmetry": "Bu (⊥ b)", "relative_intensity": 1, "raman_active": false, "kinetic_energy": "O 99%", "motion": "stretches C–O symmetrically"}, {"frequency_cm-1": 1093, "symmetry": "Ag", "relative_intensity": null, "raman_active": true, "kinetic_energy": "O 99%", "motion": "stretches C–O symmetrically"}, {"frequency_cm-1": 1096, "symmetry": "Bu (⊥ b)", "relative_intensity": 0, "raman_active": false, "kinetic_energy": "O 100%", "motion": "stretches C–O symmetrically"}, {"frequency_cm-1": 1097, "symmetry": "Ag", "relative_intensity": null, "raman_active": true, "kinetic_energy": "O 100%", "motion": "stretches C–O symmetrically"}, {"frequency_cm-1": 1362, "symmetry": "Au (∥ b)", "relative_intensity": 97, "raman_active": false, "kinetic_energy": "C 74%, O 26%", "motion": "stretches C–O antisymmetrically"}, {"frequency_cm-1": 1385, "symmetry": "Bg", "relative_intensity": null, "raman_active": true, "kinetic_energy": "C 73%, O 27%", "motion": "stretches C–O antisymmetrically"}, {"frequency_cm-1": 1400, "symmetry": "Au (∥ b)", "relative_intensity": 40, "raman_active": false, "kinetic_energy": "C 73%, O 27%", "motion": "stretches C–O antisymmetrically"}, {"frequency_cm-1": 1426, "symmetry": "Bg", "relative_intensity": null, "raman_active": true, "kinetic_energy": "C 73%, O 26%", "motion": "stretches C–O antisymmetrically"}, {"frequency_cm-1": 1466, "symmetry": "Bu (⊥ b)", "relative_intensity": 100, "raman_active": false, "kinetic_energy": "C 72%, O 28%", "motion": "stretches C–O antisymmetrically"}, {"frequency_cm-1": 1494, "symmetry": "Ag", "relative_intensity": null, "raman_active": true, "kinetic_energy": "C 72%, O 28%", "motion": "stretches C–O antisymmetrically"}, {"frequency_cm-1": 1521, "symmetry": "Bu (⊥ b)", "relative_intensity": 30, "raman_active": false, "kinetic_energy": "C 71%, O 29%", "motion": "stretches C–O antisymmetrically"}, {"frequency_cm-1": 1524, "symmetry": "Ag", "relative_intensity": null, "raman_active": true, "kinetic_energy": "C 72%, O 28%", "motion": "stretches C–O antisymmetrically"}]}, "ground_state": {"method": "r²SCAN", "program": "dft", "energy_above_hull_meV_per_atom": 0, "magnetic_order": "none"}, "notes_on_the_results": {"notes": ["The second strongest line, at 1362 cm⁻¹, is 97% as strong as the strongest, so a small error could make them change places.", "The Born charges, as means over directions and each element's atoms, are 2.62 for Ba, 2.59 for Ca, 2.18 for C and −1.59 for O. A line's dipole needn't follow from the mean Born charges, since their principal values run from 0.19 to 3.18 for C and from −2.65 to −0.83 for O.", "The remaining notes are on the crystal's structure and ground state.", "The crystal's relaxation began in space group P2_1 with 20 atoms in the primitive cell, and ended within 0.03 Å of the higher symmetry of space group P2_1/m."]}, "run_times": {"this_property": ["r²SCAN DFPT Γ-point phonons, permittivity and Born charges with their ground state (20 atoms, 36 k-points, further k-points of its own for the field's response): 33 s on 16 vCPUs (AMD EPYC)."]}}